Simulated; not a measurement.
{"formula": "CdGeN2", "space_group": "Pna2_1", "property": "piezoelectric response", "method": {"name": "r²SCAN, from the Berry phases and stresses of strained cells, the Born charges and the vibrations at Γ, at 0 K", "program": "dft", "known_error": "In our tests of r²SCAN on three crystals like wurtzite, d₃₃ was 2 to 20% from the measured one, and a soft crystal's coefficients, or those whose electrons' and atoms' parts largely cancel, can be much further off."}, "notes": ["The coefficients are the independent ones of one domain, in Voigt's notation, with x along a and y in the plane of a and b. e is for a held strain, and d for a free crystal.", "The remaining notes are on the crystal's structure and ground state.", "The gap in r²SCAN is typically 20 to 30% too narrow, by our tests."], "values": {"largest_longitudinal_e_C_per_m2": 0.86, "largest_longitudinal_d_pC_per_N": 4.5, "largest_shear_d_pC_per_N": 7.1, "size_of_hydrostatic_d_pC_per_N": 0.4, "largest_longitudinal_g_mV_m_per_N": 40.6, "largest_thickness_coupling_k2_percent": 2.3, "largest_shear_thickness_coupling_k2_percent": 4.2, "largest_clamped_film_e31f_C_per_m2": 0.87, "largest_harvesting_figure_GPa": 7.0, "e_C_per_m2": {"e15": -0.41, "e24": -0.38, "e31": -0.48, "e32": -0.55, "e33": 0.86}, "d_pC_per_N": {"d15": -7.1, "d24": -5.0, "d31": -1.9, "d32": -3.1, "d33": 4.5}, "elastic_constants_GPa": {"C11": 253, "C12": 126, "C13": 85.1, "C22": 267, "C23": 113, "C33": 302, "C44": 76.7, "C55": 57.8, "C66": 83.8}}, "structure": {"cell": {"a": 5.613, "b": 6.891, "c": 5.425}, "sites": [["Cd", "4a", 0.0789, 0.1236, 0], ["Ge", "4a", 0.0662, 0.6254, 0.0033], ["N", "4a", 0.0475, 0.5928, 0.3435], ["N", "4a", 0.1143, 0.1576, 0.4151]], "relaxed_in": "r²SCAN", "starting_structure": "a calculated one from the Materials Project"}, "ground_state": {"method": "r²SCAN", "program": "dft", "energy_above_hull_meV_per_atom": 0, "magnetic_order": "none"}, "notes_on_the_results": {"notes": ["The longitudinal e is largest in size along c, at +0.86 C/m². Of that, −0.81 comes from the electrons with the atoms held, and +1.67 from the atoms' shifts.", "A plate's most nearly longitudinal thickness vibration has a coupling k² of up to 2.3%, with the plate's normal along c. Along it, the static permittivity with the cell held is 11.9, and the stiffness against stretching is 302 GPa. A shear thickness vibration's k² is up to 4.2%, with the normal along (x, y, z) = (0.00, 0.54, 0.84). Its motion is along (x, y, z) = (0.00, 0.87, −0.49), with an e of 0.61 C/m² in size and a stiffness at zero field of 83.6 GPa. The static permittivity along that normal is 11.6.", "In a film that its substrate holds in the plane, the transverse coefficient e₃₁,f, which is the charge on its faces for a stretch in the plane, is up to 0.87 C/m² in size, with the film's normal along c. With that normal, e₃₁,f is −0.87 C/m² for a stretch along (x, y, z) = (0.00, 1.00, 0.00), against −0.72 for one across that. Of the −0.87, +0.76 comes from the electrons with the atoms held, and −1.63 from the atoms' shifts. The harvesting figure e₃₁,f²/ε is up to 7.0 GPa, with the normal along c, where the film's relative permittivity is 12.1.", "In size, the largest longitudinal d is 4.5 pC/N, along c. The largest voltage coefficient g of a plate with electrodes on its faces, which is d over the free crystal's permittivity, both along its normal, is 40.6 mV m/N, along c. The largest shear coefficient of any cut is 7.1 pC/N in size, with the field along a, and the shear in a plane that contains the field. The hydrostatic coefficient, which is the polarisation that an equal pressure on all sides gives, is 0.4 pC/N in size. For a field along the polar axis, in whichever sense gives the larger result, the least of the three principal strain coefficients is −3.1 pC/N."]}, "run_times": {"this_property": ["r²SCAN DFPT Γ-point phonons, permittivity and Born charges with their ground state (16 atoms, 120 k-points, further k-points of its own for the field's response): 9 s on one H100 GPU.", "r²SCAN single point with Berry-phase polarisation (16 atoms, 180 k-points): 88 s on 4 vCPUs (AMD EPYC).", "r²SCAN single point with Berry-phase polarisation, 6 runs (16 atoms, 180 k-points): 34 to 51 s each on 16 vCPUs (AMD EPYC), summing to 4.2 min.", "Together these used 74 vCPU-minutes and 9 s of an H100."]}}